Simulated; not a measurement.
{"what": "The least recoil energy that knocks MgF₂ off a surface, as in sputtering and in the ion step of plasma atomic layer etching", "surface": "bare MgO(100), then modified (O replaced by 2 F: 1 in the cell, or 0.7 per nm²)", "kick": "It's given to the group MgF₂, led by its Mg, with ligands that it shared with its neighbours, along the outward normal. All its atoms get the same velocity, whereas a real collision usually hits one. Of a recoil of the Mg alone, only 39% would be the motion of the group as a whole, so its threshold could be quite different.", "series": "Other records change the material, its ending, the modifier, its coverage, the kicked atoms or the angle.", "method": "Born–Oppenheimer molecular dynamics in plane-wave PAW DFT, with r²SCAN in VASP, a cutoff of 400 eV and no dipole correction. It has Γ alone, Gaussian smearing of 0.08 eV, whose free energy it follows, and the PAW files F, Mg and O.", "search": "The kicked atoms are given one common velocity, and the rest start still, at 0 K. Velocity Verlet moves them on VASP's forces, with no thermostat and a time step that keeps each move under about 0.1 Å. As bonds stretch, the electrons are solved again from spin-polarised starts, and a lower state is taken. A trial near the threshold then goes back to about where that state became the lower. The energy that it still gains is added to the outward motion of the kicked atoms and their ligands. A trial ends once the leading atom has turned back, or has come clear, with whatever it carries, by 2.5 Å more than the covalent radii's sum and at least 4 Å, or by 0.8 Å less once it's over the whole slab and pulled by under 0.2 eV/Å. One that does neither in 1.6 ps or 700 steps, or that nears the slab's next image, counts as not leaving. One that is clear counts as leaving if it has energy to spare. That is its kinetic energy along the normal, less the binding that remains and the numerical drift of the total energy, of which a hot molecule, or one with atoms that weren't kicked, is charged only its rise's share. The binding comes from the slab and the fragment calculated apart, each neutral and as it stands. Kicks are tried until one that takes it off and one that doesn't lie within 6%. That assumes that a stronger kick never does less, which can fail where the atom runs into others or can take them with it. Where that seemed likely, a weaker kick was tried too.", "limits": "This is one site and one direction, and counts only the first flight. What leaves is taken to be neutral, and the electrons stay in their lowest state that was found. Their total spin is free to change, which a real flight may be too quick for, and would then cost more. There are no vibrations, which would spread the threshold, and no spin–orbit coupling, which would lower it for a heavy open-shell atom. It isn't the ion energy at which sputtering begins, since an ion passes on only part of its energy, and that has to be turned outwards.", "check_against_measurements": "Three thresholds in r²SCAN were checked against electron-beam damage. A threshold's largest part is the energy to free an atom, which was checked by 24 elements' cohesive energies, without zero-point or spin–orbit terms. In r²SCAN those are a mean of 0.36 eV (6%) off, and the differences between elements 0.51 eV (25%), of which 94% have the right sign. The three thresholds meet the marks that were set beforehand, and those differences miss theirs, of 20%. Neither check has a surface of this sort, so it's unchecked.", "slab": "Mg₄₈F₂O₄₇, over 141 Å². The slab was cut from the bulk crystal, with 3 planes, of which the lowest is held. Its back is bare and relaxed. The modified layer is the lowest, in r²SCAN+rVV10 in our DFT code, of those that learned potentials proposed after 5,326 trial structures. A plasma leaves a layer that is less ordered, and often thicker. Its lattice is r²SCAN+rVV10's, from our DFT code. Its free atoms were relaxed in r²SCAN in VASP, to a largest force of 0.04 eV/Å.", "threshold_in_r²SCAN": {"eV": 11.4, "between_eV": [11.09, 11.7], "found": "as the middle of those two kicks, to within 2.7%", "the_Mg_leaves_just_above_it_as": "MgF₂", "ratio_to_the_frozen_removal_energy": 0.82}, "the_kicked_atoms": {"about": "In r²SCAN, before the kick. Bonds are judged by distance, up to 1.25 times the covalent radii's sum, but none is counted between a compound's cations, and only one for an H on a non-metal. Bader's charges scatter by about 0.1 e between like atoms.", "kicked_mass_Da": 62.3, "depth_of_the_Mg_under_the_highest_atom_Å": 1.41, "bonds_to_the_rest_Å": {"Mg–O": [2.07, 2.1, 2.18, 2.31], "F–Mg": [1.98, 2.05, 2.06, 2.06, 2.36]}, "bonds_within_the_group_Å": {"Mg–F": [2.04, 2.36]}, "Bader_charges_e": {"the_kicked_Mg": 1.7, "the_whole_group": -0.11, "mean_of_the_atoms_that_hold_it": {"Mg": 1.68, "O": -1.66}}, "the_slab's_gap_on_these_k_points_eV": 4.19}, "frozen_removal_energy": {"about": "The energy to take the kicked atoms far away with every atom frozen, theirs and the slab's, as single points on the r²SCAN structure. The slab and the free atoms are each neutral, and each the lowest that a few starting spins led to. The other methods start from r²SCAN's electronic states, and only rVV10 has long-range dispersion. Nothing relaxes, so it's more than a desorption energy.", "eV": {"r²SCAN": 13.91, "r²SCAN+rVV10": 14.15, "PBEsol": 12.95, "RPBE": 11.6, "HSE06": 13.75}, "the_methods": "agree that it costs energy", "spread_eV": 2.55, "spread_%_of_r²SCAN's": 18.3, "moments_in_r²SCAN_μB": {"free MgF₂": 0, "the slab that is left": 0.27}}, "trials_in_r²SCAN": [{"kick_eV": 11.09, "outcome": "the Mg turned back", "after_fs": 385, "steps_calculated": 149, "highest_rise_of_the_group's_centre_Å": 4.04, "drift_of_the_total_energy_%_of_the_kick": 3.5}, {"kick_eV": 11.7, "outcome": "MgF₂ leaves", "after_fs": 129, "steps_calculated": 65, "highest_rise_of_the_group's_centre_Å": 3.76, "kinetic_energy_along_the_normal_eV": 0.53, "binding_that_remains_eV": 0.11, "spare_eV": 0.41, "drift_of_the_total_energy_%_of_the_kick": 0.1}, {"kick_eV": 12.54, "outcome": "MgF₂ leaves", "after_fs": 116, "steps_calculated": 64, "highest_rise_of_the_group's_centre_Å": 3.94, "kinetic_energy_along_the_normal_eV": 1.16, "binding_that_remains_eV": 0.18, "spare_eV": 1.01, "drift_of_the_total_energy_%_of_the_kick": -0.3}, {"kick_eV": 19.77, "outcome": "MgF₂ leaves", "after_fs": 79, "steps_calculated": 64, "highest_rise_of_the_group's_centre_Å": 4.66, "kinetic_energy_along_the_normal_eV": 7.63, "binding_that_remains_eV": 0.14, "spare_eV": 7.53, "drift_of_the_total_energy_%_of_the_kick": -0.3}], "the_slowest_flight_that_left": {"about": "In r²SCAN, after the kick of 11.7 eV. The rise, the kinetic energy and the pull are along the normal, for the centre of mass of the kicked atoms with any ligands that hung on them, less any that have broken away. Their moment is that within the PAW spheres, which hold only part of it.", "columns": ["fs", "rise_Å", "kinetic_energy_eV", "the_cell's_potential_energy_eV", "pull_back_eV_per_Å", "moment_μB"], "rows": [[8.86, 0.52, 10.56, 1.11, 3.58, 0.0], [18.44, 1.04, 8.43, 2.82, 4.51, 0.0], [28.82, 1.54, 6.16, 4.35, 4.55, 0.0], [41.1, 2.02, 4.06, 5.8, 4.0, 0.0], [57.71, 2.53, 2.26, 6.62, 3.05, 0.0], [78.86, 3.0, 1.17, 8.0, 1.65, 0.0], [110.67, 3.51, 0.62, 9.05, 0.61, 0.0]], "hardest_pull_eV_per_Å": 4.69, "at_a_rise_of_Å": 1.3, "as_MgF₂_comes_clear": {"angle_from_the_normal_deg": 17, "kinetic_energy_of_its_sideways_motion_eV": 0.05, "kinetic_energy_of_its_rotation_and_vibration_eV": 0.41, "kinetic_energy_of_the_slab_eV": 1.04, "largest_move_of_an_atom_of_the_slab_Å": 0.67}}, "tests_of_the_method": {"The frozen removal energy in r²SCAN on a shifted 2×2 mesh": {"eV": 13.88, "difference_eV": -0.03, "difference_%": -0.2}}, "structure": {"about": "In Å, with atoms counted from 0.", "cell": [[11.866, 0.0, 0.0], [0.0, 11.866, 0.0], [0.0, 0.0, 19.9]], "symbols": ["Mg", "Mg", "Mg", "Mg", "Mg", "Mg", "Mg", "Mg", "Mg", "Mg", "Mg", "Mg", "Mg", "Mg", "Mg", "Mg", "O", "O", "O", "O", "O", "O", "O", "O", "O", "O", "O", "O", "O", "O", "O", "O", "Mg", "Mg", "Mg", "Mg", "Mg", "Mg", "Mg", "Mg", "Mg", "Mg", "Mg", "Mg", "Mg", "Mg", "Mg", "Mg", "O", "O", "O", "O", "O", "O", "O", "O", "O", "O", "O", "O", "O", "O", "O", "O", "Mg", "Mg", "Mg", "Mg", "Mg", "Mg", "Mg", "Mg", "Mg", "Mg", "Mg", "Mg", "Mg", "Mg", "Mg", "Mg", "O", "O", "O", "O", "O", "O", "O", "O", "O", "O", "O", "O", "O", "O", "O", "F", "F"], "positions": [[11.847, 11.859, 2.04], [11.847, 2.96, 2.04], [11.847, 5.926, 2.04], [11.847, 8.892, 2.04], [2.948, 11.859, 2.04], [2.948, 2.96, 2.04], [2.948, 5.926, 2.04], [2.948, 8.892, 2.04], [5.915, 11.859, 2.04], [5.915, 2.96, 2.04], [5.915, 5.926, 2.04], [5.915, 8.892, 2.04], [8.881, 11.859, 2.04], [8.881, 2.96, 2.04], [8.881, 5.926, 2.04], [8.881, 8.892, 2.04], [1.464, 1.476, 2.0], [1.464, 4.442, 2.0], [1.464, 7.408, 2.0], [1.464, 10.375, 2.0], [4.431, 1.476, 2.0], [4.431, 4.442, 2.0], [4.431, 7.408, 2.0], [4.431, 10.375, 2.0], [7.397, 1.476, 2.0], [7.397, 4.442, 2.0], [7.397, 7.408, 2.0], [7.397, 10.375, 2.0], [10.364, 1.476, 2.0], [10.364, 4.442, 2.0], [10.364, 7.408, 2.0], [10.364, 10.375, 2.0], [1.473, 1.458, 4.139], [1.465, 4.443, 4.126], [1.474, 7.427, 4.139], [1.47, 10.375, 4.124], [4.409, 1.452, 4.144], [4.429, 4.442, 4.123], [4.412, 7.43, 4.144], [4.418, 10.375, 4.036], [7.404, 1.486, 4.101], [7.397, 4.443, 4.12], [7.404, 7.399, 4.1], [7.4, 10.376, 4.109], [10.368, 1.48, 4.11], [10.37, 4.443, 4.117], [10.367, 7.405, 4.11], [10.365, 10.375, 4.105], [11.831, 11.872, 4.099], [11.851, 2.96, 4.122], [11.851, 5.926, 4.122], [11.831, 8.878, 4.099], [2.96, 11.841, 4.149], [2.951, 2.953, 4.132], [2.952, 5.931, 4.132], [2.962, 8.908, 4.15], [5.922, 11.862, 4.109], [5.91, 2.954, 4.128], [5.911, 5.93, 4.127], [5.922, 8.888, 4.109], [8.875, 11.86, 4.113], [8.882, 2.963, 4.113], [8.882, 5.923, 4.113], [8.874, 8.892, 4.113], [11.809, 11.85, 6.171], [11.847, 2.957, 6.199], [11.846, 5.924, 6.199], [11.81, 8.896, 6.171], [2.832, 11.818, 6.457], [2.942, 2.947, 6.204], [2.943, 5.934, 6.205], [2.834, 8.927, 6.455], [5.989, 11.929, 6.165], [5.917, 2.966, 6.199], [5.916, 5.916, 6.199], [5.989, 8.82, 6.166], [8.89, 11.86, 6.184], [8.89, 2.964, 6.188], [8.888, 5.923, 6.187], [8.888, 8.89, 6.184], [1.468, 4.442, 6.239], [1.447, 7.406, 6.268], [1.343, 10.373, 6.125], [4.433, 4.441, 6.244], [4.436, 7.463, 6.272], [7.415, 1.49, 6.228], [7.399, 4.443, 6.236], [7.413, 7.395, 6.227], [7.371, 10.375, 6.239], [10.357, 1.477, 6.228], [10.364, 4.442, 6.236], [10.356, 7.407, 6.228], [10.322, 10.374, 6.223], [4.436, 13.283, 6.272], [1.447, 13.341, 6.268], [3.181, 10.376, 7.864], [4.646, 10.374, 6.007]], "held_atoms": [0, 1, 2, 3, 4, 5, 6, 7, 8, 9, 10, 11, 12, 13, 14, 15, 16, 17, 18, 19, 20, 21, 22, 23, 24, 25, 26, 27, 28, 29, 30, 31], "kicked_atoms": [68, 95, 96], "direction_of_the_kick": [0, 0, 1], "moves_of_over_0.2_Å_by_the_end_of_the_trial_at_11.7_eV": {"Mg 64": [0.3, -0.09, 0.36], "Mg 67": [-0.1, -0.13, 0.22], "Mg 68": [0.24, -1.39, 4.32], "Mg 69": [0.01, -0.17, 0.16], "Mg 71": [-0.16, -0.17, -0.05], "Mg 72": [0.11, 0.22, 0.28], "Mg 76": [0.13, 0.1, 0.22], "O 82": [-0.1, -0.27, 0.61], "O 88": [-0.21, 0.04, 0.18], "O 89": [0.05, 0.02, 0.2], "O 92": [-0.08, -0.05, 0.25], "O 93": [0.23, 0.22, 0.08], "F 95": [-0.98, 1.63, 3.33], "F 96": [-0.78, 0.36, 3.47]}}, "run_times": ["r²SCAN relaxation in VASP (97 atoms): 512 s on 16 vCPUs (AMD EPYC).", "single point in VASP (r²SCAN), 7 runs (94 to 97 atoms): 75 to 567 s each on 16 vCPUs (AMD EPYC, Intel Xeon).", "single points of a free atom or molecule in VASP, in several spin states (r²SCAN), 4 runs (3 atoms): 39 to 117 s each on 16 vCPUs (AMD EPYC, Intel Xeon).", "a leg of a r²SCAN trajectory in VASP, 8 runs (97 atoms): 1,481 to 4,695 s each on 16 vCPUs (AMD EPYC).", "single points in VASP (r²SCAN, r²SCAN+rVV10, PBEsol, RPBE), 2 runs (94 to 97 atoms): 172 to 584 s each on 16 vCPUs (AMD EPYC, Intel Xeon).", "single points of a free atom or molecule in VASP, in several spin states (r²SCAN, r²SCAN+rVV10, PBEsol, RPBE) (3 atoms): 369 s on 16 vCPUs (AMD EPYC).", "r²SCAN single point in VASP, with Bader's charges by critic2 (97 atoms): 257 s on 16 vCPUs (AMD EPYC).", "single points in VASP (r²SCAN, HSE06), 2 runs (94 to 97 atoms): 378 to 905 s each on 16 vCPUs (AMD EPYC).", "single points of a free atom or molecule in VASP, in several spin states (r²SCAN, HSE06) (3 atoms): 160 s on 16 vCPUs (Intel Xeon)."]}